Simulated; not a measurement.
{"title": "Co-reactant's ligand exchange, on α-cristobalite SiO₂(101) with 4.9 single silanols per nm²: first Sn(NMe₂)₄ binds at O–H and loses NMe₂ as HNMe₂; and in this step H₂O₂ replaces the grafted group's NMe₂ with OOH, releasing HNMe₂", "sort": "co-reactant's ligand exchange", "process": "Steps of this sort occur in a co-reactant's half-cycle of atomic layer deposition. These molecules and this surface are one of many combinations that were calculated for comparison, and need not be a working process.", "equation": "O–Sn(NMe₂)₃* + H₂O₂ → O–Sn(NMe₂)₂(OOH)* + HNMe₂", "notation": "A star marks what is bound to the surface. The atoms before a grafted atom count the surface's hydrogens that its ligands have taken, and it may be bonded to more. NMe₂ is dimethylamido.", "surface": "α-cristobalite SiO₂(101) with 4.9 single silanols per nm², carrying the product of O–H* + Sn(NMe₂)₄ → O–Sn(NMe₂)₃* + HNMe₂. Its Sn atom is bonded to one O of the face's own", "molecules": ["Sn(NMe₂)₄, tetrakis(dimethylamido)tin (TDMASn)", "H₂O₂, hydrogen peroxide", "HNMe₂, dimethylamine"], "series": [{"series": "on α-cristobalite SiO₂(101) with 4.9 single silanols per nm²: first M(NMe₂)₄ binds at O–H and loses NMe₂ as HNMe₂; and in this step H₂O₂ replaces the grafted group's NMe₂ with OOH, releasing HNMe₂", "what_changes": "the central atom M", "here": "Sn"}, {"series": "on α-cristobalite SiO₂(101) with 4.9 single silanols per nm²: first Sn(NMe₂)₄ binds at O–H and loses NMe₂ as HNMe₂; and in this step HY replaces the grafted group's NMe₂ with Y, releasing HNMe₂", "what_changes": "the molecule HY", "here": "H₂O₂"}], "method": {"slab": "The slab was cut from the bulk crystal, with two sheets of tetrahedra. Its lowest layers are held at the bulk's places, and their cut bonds are capped with H. Its top was annealed with the learned potential PET-MAD-S 1.6, and r²SCAN+rVV10 then chose among several forms. The cell has r²SCAN+rVV10's own lattice constants. For this record DFT relaxed all but the 40 held atoms of the slab's 139 (SnSi₃₂C₆H₃₃N₃O₆₄), in a periodic cell of 12.86 by 12.86 Å at 99° (1.63 nm²) that is 27.5 Å high. Any DFT that went into making the slab beforehand, as for its lattice constants, was done in our DFT code, another plane-wave PAW code.", "dft": "Plane-wave PAW DFT in VASP 6.6.1, with a cutoff of 500 eV, the Γ point alone, Gaussian smearing of 0.01 eV and a dipole correction. Each gas is one molecule in a box, at the same cutoff. The PAW datasets are VASP's C_GW_new, H_GW, N_GW_new, O_GW_new, Si and Sn_d, whose projectors are applied in real space on slabs. Structures were converged on r²SCAN+rVV10's own forces, to 0.03 eV/Å unless a doubt says otherwise, by our optimiser, in which a learned potential only chooses the next point. Each energy is then a single point from a fresh start, with its total moment held at a whole number. Where a closed shell on a slab had orbitals that polarise easily, or a narrow gap, a start with opposed moments was tried too, and a triplet if that won, if the gap was narrow or, in r²SCAN+rVV10, if one atom had filled and empty levels close together. A molecule with a small gap was tried at other total moments. Other methods began from r²SCAN+rVV10's moments, and on a slab kept an open shell's total. The lowest state is given, and that search can miss a lower one. The values in HSE06-D3(BJ), rev-vdW-DF2 and RPBE are such single points on r²SCAN+rVV10's structures, and not those methods' own minima or saddles. RPBE has no dispersion term, so can put a state that dispersion binds, as it does a large adsorbed molecule, far too high. Short launches in RPBE start each run, seed its spins, and print the charges of r²SCAN+rVV10's orbitals, which they then hold still. Their energies and forces, of which VASP can warn, aren't used.", "search": "Paths were searched with the potential PET-MAD (PET-MAD-S 1.6, learned from r²SCAN without spin), with D3(BJ) added. From 7 choices of reacting atoms it relaxed 245 poses with the bonds half made, tried to climb from 33 of them to saddles, and drove the bonds from 20 other starts, and found 43 paths, repeats included. The choices were of these sorts: at the grafted Sn, with the molecule's hydrogen going straight to the NMe₂; at the grafted Sn, with the molecule's proton passed on by an OH bonded to one Si. A second learned potential made 160 further searches for saddles and relaxed 200 poses of the adsorbed gas. 4 of the lowest paths were then tried in DFT. The record gives one that runs downhill from the gas if there is one, and otherwise the lowest, preferring those without side reactions. Each saddle has a negative curvature in DFT, and was followed down on both sides. A lower path, or another reaction altogether, may exist. Any barrier between the gas and the path's start wasn't searched for in DFT.", "clusters": "A value “on a cluster” is the slab's in HSE06-D3(BJ), plus the named method's less HSE06-D3(BJ)'s on C2H17N3O4SiSn, which is cut from each structure around the reacting atoms, with H on its 8 cut bonds. A gas is its own cluster. Those runs are PySCF's, all-electron and scalar-relativistic (X2C), with density fitting and no counterpoise correction. The functionals are in x2c-TZVPPall with added diffuse functions, and the VV10 and rVV10 terms are evaluated on densities that were converged without them. Whatever the cluster leaves out, such as most of a molecule's binding by dispersion, stays the hybrid's. As a test of the cut, the change from r²SCAN+rVV10 to HSE06-D3(BJ) in the reaction energy differs by 0.01 eV between cluster and slab, or 4% of that value. In six other cases, ωB97M-V's values on a cluster lay a mean 0.07 eV (6%) from its values on the whole slab in our DFT code, mostly binding more, and 0.19 eV (25%) for one adsorption.", "zero_point_terms": "They are harmonic, from the vibrations of 20 atoms at and around the reacting bonds, with all the others held. Each is for r²SCAN+rVV10's own states, and needn't suit a method whose value is between others. DFT's are from central differences of 0.03 Å, which soften the turning of an X–H, so that a free H₂'s or HF's reads up to about 200i cm⁻¹. "}, "known_errors": ["This sort of step missed our check against measurements. Against 4 measured apparent activation energies, of silanes with silica's OH and of water with Al–CH₃, with zero-point terms added, r²SCAN+rVV10 was off by 0.27 eV on average (31% of their mean size), and too low in 2. On the same structures the error was 0.26 eV (30%) in HSE06-D3(BJ), 0.28 eV (33%) in rev-vdW-DF2, 0.48 eV (56%) in RPBE. Of 5 differences over 0.3 eV between those cases, r²SCAN+rVV10 had the right sign in 3, and was off by 0.45 eV (55%) on average. One reference was measured in supercritical CO₂, and one is our slope through two measured rates. No barrier of a metal precursor, or on a nitride, was checked. As a rough test of energies, one molecule's ligand exchanges in r²SCAN+rVV10 released this share of a whole cycle's measured heat, which includes the film's condensation: 72% for Al₂O₃. These checks, and any counts of repeated searches, are from calculations in our DFT code, another code. On our DFT code's structures for 81 cases, VASP's barriers and energies differed from that code's by a mean 0.016 eV in r²SCAN+rVV10 (1.4% of their mean size), by 0.009 eV or less in HSE06-D3(BJ) and RPBE (under 1%), and by 0.031 eV in rev-vdW-DF2 (3%). In the 38 quickest of 64 cases that were repeated whole, r²SCAN+rVV10's values differed by a median 0.013 eV (1%). But three of those searches ended with another path or site, and had values up to fourfold, or 1.5 eV, apart.", "In 97 random steps of this kind, searched with one potential, a second search with twice the tries found a path more than 0.1 eV lower, or one with no barrier, in 16, where barriers averaged 0.9 eV. Three slower ones hadn't ended, and neither search can find a mechanism that wasn't among its routes.", "In our DFT code, a finer k-mesh moved barriers and reaction energies by under 0.01 eV on average (under 1%), and by 0.17 eV at most.", "Energies are electronic ones, extrapolated to no smearing, with no zero-point, thermal or entropy terms and no spin–orbit coupling. They hold for this slab and coverage, and the slab's size wasn't varied for this case."], "reacting_bonds": {"site_and_mechanism": "at the grafted Sn, with the molecule's proton passed on by an OH bonded to one Si", "bonds_to_form": ["Sn112–O140", "H142–O105", "H109–N114"], "bonds_to_break": ["O140–H142", "O105–H109"], "bonds_free_to_break_or_stay": ["Sn112–N114"]}, "outcome": "One saddle was found on the path. The path's largest rise is from the path's end to the products apart.", "values": [{"quantity": "barrier", "definition": "The energy of the saddle less that of the adsorbed complex. The path itself starts 0.06 eV above the latter, and no barrier between those two was calculated.", "eV": {"r²SCAN+rVV10": 0.09, "HSE06-D3(BJ)": 0.26, "rev-vdW-DF2": 0.14, "RPBE": 0.4, "ωB97M-V on a cluster": 0.28}, "agreement": "The slab's 3 methods with dispersion span 0.17 eV.", "zero_point_term_to_add_eV": {"r²SCAN+rVV10": -0.08}}, {"quantity": "saddle's energy from the gas", "definition": "The energy of the saddle less that of the reactants apart. It's negative where the saddle lies below the gas's level.", "eV": {"r²SCAN+rVV10": -0.89, "HSE06-D3(BJ)": -0.61, "rev-vdW-DF2": -0.77, "RPBE": 0.06, "ωB97M-V on a cluster": -0.55}, "agreement": "The slab's 3 methods with dispersion agree on the sign, and span 0.28 eV, or 31% of r²SCAN+rVV10's value. RPBE, without dispersion, has the opposite sign to r²SCAN+rVV10.", "zero_point_term_to_add_eV": {"r²SCAN+rVV10": 0.0}}, {"quantity": "reverse barrier", "definition": "The energy of the saddle less that of the path's end.", "eV": {"r²SCAN+rVV10": 0.37, "HSE06-D3(BJ)": 0.37, "rev-vdW-DF2": 0.36, "RPBE": 0.49, "ωB97M-V on a cluster": 0.45}, "agreement": "The slab's 3 methods with dispersion span 0.01 eV, or 3% of r²SCAN+rVV10's value.", "zero_point_term_to_add_eV": {"r²SCAN+rVV10": -0.15}}, {"quantity": "largest rise", "definition": "Each method's own largest rise from one state to a later one, between the reactants and the products, among the states that it calculated. In r²SCAN+rVV10 it's from the path's end to the products apart.", "eV": {"r²SCAN+rVV10": 0.96, "HSE06-D3(BJ)": 0.79, "rev-vdW-DF2": 0.86, "RPBE": 0.4, "ωB97M-V on a cluster": 0.77}, "agreement": "The slab's 3 methods with dispersion span 0.17 eV, or 18% of r²SCAN+rVV10's value.", "zero_point_term_to_add_eV": {"r²SCAN+rVV10": -0.11}}, {"quantity": "adsorption energy", "definition": "The energy of the adsorbed complex less that of the reactants apart. It's negative where the gas binds, before it reacts. Only places near the reacting sites were searched.", "eV": {"r²SCAN+rVV10": -0.98, "HSE06-D3(BJ)": -0.87, "rev-vdW-DF2": -0.9, "RPBE": -0.34, "ωB97M-V on a cluster": -0.83}, "agreement": "The slab's 3 methods with dispersion agree on the sign, and span 0.11 eV, or 11% of r²SCAN+rVV10's value. RPBE, without dispersion, has the same sign as r²SCAN+rVV10.", "zero_point_term_to_add_eV": {"r²SCAN+rVV10": 0.08}}, {"quantity": "reaction energy", "definition": "The energy of the products apart less that of the reactants apart. It's negative where the step releases energy. The surface after was relaxed from this path's end, and may not be in its lowest form.", "eV": {"r²SCAN+rVV10": -0.3, "HSE06-D3(BJ)": -0.2, "rev-vdW-DF2": -0.27, "RPBE": -0.55, "ωB97M-V on a cluster": -0.23}, "agreement": "The slab's 3 methods with dispersion agree on the sign, and span 0.10 eV, or 33% of r²SCAN+rVV10's value. RPBE, without dispersion, has the same sign as r²SCAN+rVV10.", "zero_point_term_to_add_eV": {"r²SCAN+rVV10": 0.04}}, {"quantity": "reaction energy to the lowest product found", "definition": "The same equation's energy, to the lowest product of a separate search over sites and conformers, which a learned potential proposed and DFT relaxed. No path to that product was calculated. This case's series take this value. Its route or site, before it relaxed: at the grafted Sn, with the molecule's proton passed on by an OH bonded to one Si. In it O104 is bonded to H142 and Si81; Sn112 is bonded to O98, N132, O140 and N114; O140 is bonded to O141 and Sn112; H142 is bonded to O104.", "eV": {"r²SCAN+rVV10": -0.45, "HSE06-D3(BJ)": -0.32, "rev-vdW-DF2": -0.4, "RPBE": -0.66}, "agreement": "The slab's 3 methods with dispersion agree on the sign, and span 0.13 eV, or 29% of r²SCAN+rVV10's value. RPBE, without dispersion, has the same sign as r²SCAN+rVV10."}, {"quantity": "reaction energy before anything leaves", "definition": "The energy of the path's end less that of the reactants apart.", "eV": {"r²SCAN+rVV10": -1.26, "HSE06-D3(BJ)": -0.98, "rev-vdW-DF2": -1.12, "RPBE": -0.44, "ωB97M-V on a cluster": -1.0}, "agreement": "The slab's 3 methods with dispersion agree on the sign, and span 0.28 eV, or 22% of r²SCAN+rVV10's value. RPBE, without dispersion, has the same sign as r²SCAN+rVV10.", "zero_point_term_to_add_eV": {"r²SCAN+rVV10": 0.15}}, {"quantity": "desorption energy of what leaves", "definition": "The energy of the products apart less that of the path's end. It includes the surface's relaxation afterwards, and no barrier to it was searched for.", "eV": {"r²SCAN+rVV10": 0.96, "HSE06-D3(BJ)": 0.79, "rev-vdW-DF2": 0.86, "RPBE": -0.12, "ωB97M-V on a cluster": 0.77}, "agreement": "The slab's 3 methods with dispersion agree on the sign, and span 0.17 eV, or 18% of r²SCAN+rVV10's value. RPBE, without dispersion, has the opposite sign to r²SCAN+rVV10.", "zero_point_term_to_add_eV": {"r²SCAN+rVV10": -0.11}}], "rate_constants": {"about": "log₁₀ of rates in s⁻¹ over one saddle at one site, by harmonic transition-state theory. Each takes its method's energies, and r²SCAN+rVV10's quantum vibrations of the atoms that the zero-point terms cover, with those under 50 cm⁻¹ raised to that. The spread is that of the methods with dispersion. It isn't the whole error, since tunnelling, other paths, anharmonic motion and the other atoms' entropy are left out. None is given where a barrier is too low for the theory, or from a molecule that the method binds by under 3kT. They haven't been checked against measurements, and aren't rates of growth or etching.", "tables": [{"of": "From the gas over the saddle. It's for a free site and an ideal gas at 1 Torr, and holds while adsorbed molecules mostly desorb again. None is given where they would mostly fill the site. The products lie above this saddle, so the whole step can be far slower.", "rates": [{"celsius": 300, "log10_per_second": {"r²SCAN+rVV10": null, "HSE06-D3(BJ)": null, "rev-vdW-DF2": null, "RPBE": -0.7, "ωB97M-V on a cluster": 4.6}}, {"celsius": 400, "log10_per_second": {"r²SCAN+rVV10": null, "HSE06-D3(BJ)": 4.3, "rev-vdW-DF2": null, "RPBE": -0.7, "ωB97M-V on a cluster": 3.9}}]}, {"of": "From the adsorbed complex over the saddle. The molecule can desorb instead, so this doesn't rank gases by how readily they react. The products lie above this saddle, so the whole step can be far slower.", "rates": [{"celsius": 100, "log10_per_second": {"r²SCAN+rVV10": null, "HSE06-D3(BJ)": 8.9, "rev-vdW-DF2": 10.6, "RPBE": 7.0, "ωB97M-V on a cluster": 8.6}}, {"celsius": 200, "log10_per_second": {"r²SCAN+rVV10": null, "HSE06-D3(BJ)": 9.3, "rev-vdW-DF2": 10.7, "RPBE": 7.9, "ωB97M-V on a cluster": 9.1}}, {"celsius": 300, "log10_per_second": {"r²SCAN+rVV10": null, "HSE06-D3(BJ)": 9.6, "rev-vdW-DF2": 10.7, "RPBE": 8.4, "ωB97M-V on a cluster": 9.5}}, {"celsius": 400, "log10_per_second": {"r²SCAN+rVV10": null, "HSE06-D3(BJ)": 9.8, "rev-vdW-DF2": 10.8, "RPBE": 8.8, "ωB97M-V on a cluster": 9.7}}]}, {"of": "Backwards from the path's end over the saddle. The molecule can desorb instead, so this doesn't rank gases by how readily they react.", "rates": [{"celsius": 100, "log10_per_second": {"r²SCAN+rVV10": 9.2, "HSE06-D3(BJ)": 9.2, "rev-vdW-DF2": 9.4, "RPBE": null, "ωB97M-V on a cluster": 8.1}, "spread_in_decades": 1.3}, {"celsius": 200, "log10_per_second": {"r²SCAN+rVV10": 9.9, "HSE06-D3(BJ)": 9.8, "rev-vdW-DF2": 10.0, "RPBE": null, "ωB97M-V on a cluster": 9.0}, "spread_in_decades": 1.0}, {"celsius": 300, "log10_per_second": {"r²SCAN+rVV10": 10.3, "HSE06-D3(BJ)": 10.3, "rev-vdW-DF2": 10.4, "RPBE": null, "ωB97M-V on a cluster": 9.6}, "spread_in_decades": 0.8}, {"celsius": 400, "log10_per_second": {"r²SCAN+rVV10": 10.6, "HSE06-D3(BJ)": 10.6, "rev-vdW-DF2": 10.7, "RPBE": null, "ωB97M-V on a cluster": 10.0}, "spread_in_decades": 0.7}]}]}, "notes": ["HSE06-D3(BJ)'s exact exchange is on VASP's coarser grid (PRECFOCK = Fast). "], "states": {"about": "All of these are r²SCAN+rVV10's, unless a key names another method. An atom's number is its place in the cell, and a bonded neighbour is any atom within about 1.3 times the sum of the covalent radii, which at a saddle can be a mere contact. Energies count from the surface before the step, with any arriving gas far away. An imaginary wavenumber is from DFT's curvature along a direction that the optimiser's model gave, so its size is roughly a lower limit. Stiff vibrations are the harmonic ones above 1300 cm⁻¹, of the atoms around the reacting bonds alone. A slab's gap and edges are those of the whole thin slab at its k-points, surface states and underside included, so they aren't the material's own. Where a molecule has no bound empty level, its LUMO is a state of its box. The dipole is the whole cell's, and is positive where its positive end is on top. Bader's charges are from VASP's smooth valence density, in basins that critic2 found, and in tests lay up to 0.23 e from those of our DFT code (about 6% of Si's, and 10% of H's). ", "in_order": [{"state": "the surface before the step", "is": "a minimum", "lengths_Å": {"H109–N114": 1.65, "O105–H109": 1.01, "Sn112–N114": 2.07}, "bonded_neighbours_Å": {"O105": "H109 1.01, Si82 1.61", "H109": "O105 1.01", "Sn112": "O98 1.95, N132 2.01, N123 2.04, N114 2.07", "N114": "C115 1.47, C113 1.47, Sn112 2.07"}, "bader_charges_e": {"O105": -1.5, "H109": 0.65, "Sn112": 2.16, "N114": -1.25}, "gap_eV": {"r²SCAN+rVV10": 3.48, "HSE06-D3(BJ)": 4.55}, "band_edges_from_the_vacuum_eV": {"r²SCAN+rVV10": {"highest_filled": -5.1, "lowest_empty": -1.63}, "HSE06-D3(BJ)": {"highest_filled": -5.78, "lowest_empty": -1.24}}, "dipole_e_Å": 0.82}, {"state": "the arriving gas", "is": "a molecule of H₂O₂", "lengths_Å": {"O140–H142": 0.97}, "stiff_vibrations_per_cm": [1327, 1430, 3727, 3729], "bonded_neighbours_Å": {"O140": "H142 0.97, O141 1.45", "H142": "O140 0.97"}, "bader_charges_e": {"O140": -0.61, "H142": 0.61}, "homo_lumo_gap_eV": {"r²SCAN+rVV10": 5.93, "HSE06-D3(BJ)": 7.35}}, {"state": "the adsorbed complex", "is": "a minimum off the path, the lowest that was found with the gas whole, which may lie at another site", "energy_eV": -0.98, "lengths_Å": {"O140–H142": 1.0, "H142–N132": 1.78, "O140–H110": 1.79}, "bonded_neighbours_Å": {"H110": "O106 0.99", "N132": "C133 1.46, C131 1.47, Sn112 2.06", "O140": "H142 1.00, O141 1.46", "H142": "O140 1.00"}, "bader_charges_e": {"H110": 0.7, "N132": -1.24, "O140": -0.72, "H142": 0.66, "sum over the atoms from the gas": -0.06}, "gap_eV": {"r²SCAN+rVV10": 3.68, "HSE06-D3(BJ)": 4.75}, "dipole_e_Å": 0.8}, {"state": "the path's start", "is": "a minimum", "energy_eV": -0.92, "lengths_Å": {"Sn112–O140": 2.41, "H142–O105": 1.62, "H109–N114": 1.62, "O140–H142": 1.0, "O105–H109": 1.03, "Sn112–N114": 2.08}}, {"state": "the saddle", "is": "a saddle", "energy_eV": -0.89, "lengths_Å": {"Sn112–O140": 2.33, "H142–O105": 1.48, "H109–N114": 1.32, "O140–H142": 1.04, "O105–H109": 1.17, "Sn112–N114": 2.12}, "angles_deg": {"H142–O140–Sn112": 106, "N114–Sn112–O140": 82, "O140–H142–O105": 158, "H109–O105–H142": 86, "O105–H109–N114": 166, "Sn112–N114–H109": 101}, "imaginary_wavenumber_per_cm": 457, "bonded_neighbours_Å": {"O105": "H109 1.17, Si82 1.61", "H109": "O105 1.17, N114 1.32", "Sn112": "O98 1.94, O140 2.33, N123 2.08, N132 2.09, N114 2.12", "N114": "H109 1.32, C115 1.47, C113 1.48, Sn112 2.12", "O140": "H142 1.04, O141 1.46, Sn112 2.33", "H142": "O140 1.04"}, "bader_charges_e": {"O105": -1.48, "H109": 0.6, "Sn112": 2.23, "N114": -1.25, "O140": -0.73, "H142": 0.69}, "gap_eV": {"r²SCAN+rVV10": 3.57, "HSE06-D3(BJ)": 4.62}, "dipole_e_Å": 1.13}, {"state": "the path's end", "is": "a minimum", "energy_eV": -1.26, "lengths_Å": {"Sn112–O140": 2.11, "H142–O105": 1.0, "H109–N114": 1.04, "O140–H142": 1.59, "O105–H109": 1.72, "Sn112–N114": 2.27}, "bonded_neighbours_Å": {"O105": "H142 1.00, Si82 1.62", "H109": "N114 1.04", "Sn112": "O98 1.96, O140 2.11, N123 2.08, N132 2.10, N114 2.27", "N114": "H109 1.04, C113 1.48, C115 1.48, Sn112 2.27", "O140": "O141 1.47, Sn112 2.11", "H142": "O105 1.00"}, "bader_charges_e": {"O105": -1.52, "H109": 0.52, "Sn112": 2.25, "N114": -1.21, "O140": -0.66, "H142": 0.71}, "gap_eV": {"r²SCAN+rVV10": 3.32, "HSE06-D3(BJ)": 4.33}, "dipole_e_Å": 1.08}, {"state": "the surface after the step", "is": "a minimum", "lengths_Å": {"Sn112–O140": 2.03, "H142–O105": 0.97, "O140–H142": 1.89}, "stiff_vibrations_per_cm": [1508, 3166, 3594], "bonded_neighbours_Å": {"O105": "H142 0.97, Si82 1.62", "Sn112": "O98 1.93, O140 2.03, N132 2.04, N123 2.04", "O140": "O141 1.47, Sn112 2.03", "H142": "O105 0.97"}, "bader_charges_e": {"O105": -1.5, "Sn112": 2.2, "O140": -0.64, "H142": 0.69}, "gap_eV": {"r²SCAN+rVV10": 3.45, "HSE06-D3(BJ)": 4.52}, "band_edges_from_the_vacuum_eV": {"r²SCAN+rVV10": {"highest_filled": -5.97, "lowest_empty": -2.52}, "HSE06-D3(BJ)": {"highest_filled": -6.64, "lowest_empty": -2.12}}, "dipole_e_Å": 0.85}, {"state": "the leaving gas", "is": "a molecule of C₂H₇N", "lengths_Å": {"H109–N114": 1.01}, "bonded_neighbours_Å": {"H109": "N114 1.01", "N114": "H109 1.01, C115 1.45, C113 1.45"}, "bader_charges_e": {"H109": 0.4, "N114": -1.14}, "homo_lumo_gap_eV": {"r²SCAN+rVV10": 5.13, "HSE06-D3(BJ)": 5.61}}]}, "structures": {"about": "Positions in Å of the reacting groups and the atoms that hold them, with the vacuum along +z. The slab is periodic in its plane, so two bonded atoms may be printed a cell apart. The minima and saddles are r²SCAN+rVV10's.", "the path's start": "Si82 3.41 2.78 12.80; O98 3.50 -1.37 13.78; O105 3.11 2.23 14.29; H109 3.76 1.72 14.90; Sn112 3.61 -1.05 15.71; C113 3.57 1.52 17.26; N114 4.30 0.85 16.16; C115 5.73 1.12 16.27; H116 2.50 1.34 17.18; H117 3.74 2.60 17.19; H118 3.92 1.18 18.25; H119 6.12 0.94 17.28; H120 6.30 0.52 15.56; H121 5.91 2.18 16.04; N123 5.21 -2.36 15.94; N132 1.95 -1.75 16.78; O140 1.70 0.18 14.92; O141 0.72 0.43 15.98; H142 2.01 1.10 14.66; H143 0.98 -0.40 16.52", "the saddle": "Si82 3.40 2.77 12.81; O98 3.50 -1.38 13.78; O105 3.14 2.18 14.28; H109 3.81 1.64 15.07; Sn112 3.56 -0.98 15.68; C113 3.62 1.60 17.25; N114 4.28 0.97 16.10; C115 5.73 1.23 16.13; H116 2.53 1.48 17.18; H117 3.84 2.67 17.24; H118 3.97 1.19 18.20; H119 6.15 1.07 17.13; H120 6.27 0.61 15.42; H121 5.89 2.29 15.87; N123 5.20 -2.22 16.00; N132 1.93 -1.67 16.79; O140 1.74 0.24 14.90; O141 0.79 0.55 15.96; H142 2.12 1.16 14.60; H143 1.00 -0.28 16.52", "the path's end": "Si82 3.41 2.80 12.78; O98 3.56 -1.42 13.78; O105 3.24 2.22 14.28; H109 4.05 1.38 15.54; Sn112 3.33 -1.12 15.70; C113 3.58 1.40 17.51; N114 4.31 0.81 16.37; C115 5.77 0.98 16.53; H116 2.50 1.39 17.31; H117 3.90 2.44 17.66; H118 3.79 0.83 18.42; H119 6.08 0.67 17.53; H120 6.31 0.39 15.79; H121 6.01 2.04 16.40; N123 5.02 -2.28 16.11; N132 1.71 -1.95 16.73; O140 1.86 0.21 15.01; O141 0.83 0.49 16.02; H142 2.52 1.55 14.45; H143 0.84 -0.41 16.48"}, "run_times": ["search for the lowest product with the learned potential PET-MAD and D3(BJ), 2 runs (143 to 149 atoms): 755 to 1,424 s each on 16 vCPUs (AMD EPYC).", "first guesses at the step's saddles with the learned potential PET-MAD and D3(BJ), 2 runs (143 to 149 atoms): 580 to 914 s each on 16 vCPUs (AMD EPYC).", "relaxations with a learned potential, and not DFT, 3 runs (133 to 143 atoms): 56 to 63 s each on one shared H100.", "checks of the proposed structures with the learned potential PET-MAD and D3(BJ), 3 runs (143 to 149 atoms): 63 to 830 s each on 8 vCPUs (AMD EPYC).", "search for the step's paths with the learned potential PET-MAD and D3(BJ) (143 atoms): 7,172 s on 16 vCPUs (AMD EPYC).", "searches for saddles and their ends with a learned potential, and not DFT, 3 runs (143 atoms): 16 to 269 s each on one shared H100.", "single points of a molecule or a capped cluster in HSE06-D3(BJ), ωB97M-V, r²SCAN+rVV10, in a triple-zeta basis, in PySCF, 4 runs (4 to 24 atoms): 15 to 244 s each on 8 vCPUs (AMD EPYC, Intel Xeon).", "single points of a molecule or a capped cluster in HSE06-D3(BJ), ωB97M-V, r²SCAN+rVV10, in a triple-zeta basis, in PySCF, 3 runs (28 atoms): 190 to 317 s each on 16 vCPUs (AMD EPYC)."]}